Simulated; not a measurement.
{"formula": "Ca6ZnGa5", "space_group": "Cmmm", "property": "Bader charges", "method": {"name": "r²SCAN, with Bader's analysis of the density", "program": "our DFT code", "known_error": "In our tests on over 100 crystals, our DFT code's and VASP's mean charges of an element differed by 0.01 e in the median, and by about 0.3 e at most, in perchlorates, where our DFT code's match a calculation with all the electrons."}, "notes": ["Sites are numbered by element in the order of the structure's list, and are given only where an element's atoms differ by 0.05 e or more.", "A Bader charge is not an oxidation state: in a salt it's usually smaller, and in an alloy it also counts how the atoms share the space.", "Our own script averages the atoms' charges, and gives any maximum of the density on a bond between two like atoms of a non-metal or metalloid to those atoms.", "Electrons between the atoms, as in an electride, count as an atom's unless the density has a maximum there."], "values": {"mean_charges_e": {"Ca": 1.3, "Zn": -1.07, "Ga": -1.35}, "charges_of_unlike_sites_e": {"Ga1": -1.39, "Ga2": -1.36, "Ga3": -1.31}, "mean_basin_volumes_Å3": {"Ca": 14.9, "Zn": 30.8, "Ga": 34.2}}, "structure": {"cell": {"a": 5.139, "b": 15.421, "c": 7.352}, "sites": [["Ca", "4k", 0, 0, 0.2503], ["Ca", "8n", 0, 0.3332, 0.25], ["Zn", "2b", 0.5, 0, 0], ["Ga", "2c", 0.5, 0, 0.5], ["Ga", "4i", 0, 0.1652, 0], ["Ga", "4j", 0, 0.1664, 0.5]], "relaxed_in": "r²SCAN", "starting_structure": "a calculated one from the Alexandria database"}, "ground_state": {"method": "r²SCAN", "program": "our DFT code", "energy_above_hull_meV_per_atom": 58, "magnetic_order": "none"}, "run_times": {"this_property": ["Our DFT code, r²SCAN single point with Bader charges (12 atoms, 320 k-points): 18 s on 16 vCPUs (AMD EPYC)."]}}